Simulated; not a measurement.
{"film": "organosilicate glass (SiCOH) with two methyl groups to three Si", "guest": "Pt", "charge": "0", "method": "Plane-wave PAW DFT in our DFT code, at Γ, in fixed periodic cells with one added atom of the guest. Many starts were proposed by a learned potential, and r²SCAN found every structure here, with a cutoff of 330 eV, coarse grids and a held total spin. Energies are single points at those structures, with a free spin and the program's search for lower electronic states, in r²SCAN, r²SCAN+rVV10 and PBEsol at 570 eV, and in HSE06 and DD-PBE0 at 510 eV. (The cutoffs are smooth, and the program's warnings quote their upper ends, 10% higher.) Another method may prefer another site, spin or path than r²SCAN's. DD-PBE0 is PBE0 with 1/ε∞ of exact exchange, here 0.48. A full shell with a wide gap was tested for a magnetic state only in r²SCAN. There is no spin–orbit coupling, and no thermal or zero-point term. A cell's highest filled and lowest empty Kohn–Sham levels are given where they lie at the guest, shifted for its images, which can put them outside the gap.", "cells": "The film is modelled by 5 periodic cells, with no surface, which were chosen from 12 for a low energy and a wide gap. Each was built from chosen groups, with no dangling bond, by Wooten, Winer and Weaire's bond switching on our own rough springs, at a chosen 1.45 g/cm³, so its chemistry is assumed, and a deposited film has more defects. The learned potential PET-MAD-S 1.6 then relaxed each, with or without a brief anneal, and kept whichever of 50 or more local disturbances lowered it, and r²SCAN+rVV10 relaxed it to zero stress. This record uses 4 of them.", "check_against_measurements": "This film and charge haven't been checked. In the method's main check, which it missed, singly charged ions' barriers in SiO₂ and As₂Se₃ were about a quarter too low. Six looser comparisons were from 56% too low to 31% too high, and four disputed or doubtful measurements were missed by factors of 2 to 9.", "known_errors": "Cells' barriers scatter by a median 21% of their mean. A missed chain leaves a barrier too high, and a missed site too low. Searched twice as hard from another seed, 11 barriers under 2.8 eV moved by a mean of 7% (37% at worst). Higher ones are usually too high: 11 moved by a mean of 12% (39% at worst), mostly downwards. The RPA, at r²SCAN's structures, differed from 113 full shells' barriers by a mean of 4%, and VASP's r²SCAN from 14 barriers by 1%. In cells four times as large, 9 barriers at charge +1 moved by a mean of 1.4%, and 3 other saddles weren't found again. Real films have rarer and deeper traps, and other defects, than a few small cells do.", "film_alone": {"atoms_in_a_cell": {"Si": 27, "C": 18, "O": 45, "H": 54}, "density_g_per_cm3": 1.6, "r²SCAN_permittivity_at_Γ_as_a_median_of_three_cells": {"static": 3.08, "optical": 2.09}, "gap_at_Γ_eV": {"r²SCAN": 6.3, "r²SCAN+rVV10": 6.16, "PBEsol": 5.66, "HSE06": 7.13, "DD-PBE0": 9.95}}, "definitions": "A cell's barrier is the highest top on the lowest chain of hops found that takes the guest from its lowest site to a site at least 10 Å away, and counts from the lowest site. The search, in r²SCAN, pulled the guest from the low sites in many directions, ran elastic bands between some of them, converged the saddles that mattered, and relaxed to both sides of each. The other methods were run only at the first site and r²SCAN's one or two highest tops, so they can miss their own highest. It's that atom's own barrier, with no field and no other defect. The charge is the whole cell's, and the barrier has no correction for its images. The film's strain energy is that of its atoms as they stand, with the guest taken away, over the untouched film. Its lasting change compares the last site with the first, each emptied and relaxed. Two of the film's atoms count as bonded up to 0.33 Å over their covalent radii's sum, unless both are Si, Ge, B or P and they share two or more N, O or C neighbours. A bond is listed as broken or made only if their distance also changes by over 0.5 Å, and a metal's contacts with metals, Si or Ge aren't listed.", "this_charge's_mean_energy_over_the_stablest_at_mid-gap_eV": {"r²SCAN": 0.0, "HSE06": 0.0}, "mean_barrier_eV": {"r²SCAN": 1.78, "r²SCAN+rVV10": 1.77, "PBEsol": 1.51, "HSE06": 1.76, "DD-PBE0": 1.71}, "methods_spread_percent_of_r²SCAN's": 15, "methods_agree_on_the_cells'_order": false, "rates": {"about": "log₁₀ of the rate a second of such a move, from each method's mean barrier, with an assumed prefactor of 10¹³ a second, no field, and the film and the charge unchanged. An error of 0.2 eV is 1.5 powers of ten at 400 °C.", "100 °C": {"r²SCAN": -11.0, "r²SCAN+rVV10": -10.9, "PBEsol": -7.4, "HSE06": -10.8, "DD-PBE0": -10.1, "r²SCAN's_slowest_and_fastest_cells": [-17.5, -7.6]}, "400 °C": {"r²SCAN": -0.3, "r²SCAN+rVV10": -0.3, "PBEsol": 1.7, "HSE06": -0.2, "DD-PBE0": 0.2, "r²SCAN's_slowest_and_fastest_cells": [-3.9, 1.6]}}, "by_cell": {"cell 1": {"search": "5 paths that a learned potential proposed, 309 pulls (40 of them drawing together atoms of the film that had lost a bond) and 11 bands met 255 sites and 39 converged saddles, in 19,823 force calls, of which the last 4,416 gained little or nothing.", "barrier_eV": {"r²SCAN": 2.26, "r²SCAN+rVV10": 2.2, "PBEsol": 1.98, "HSE06": 2.18, "DD-PBE0": 2.09}, "r²SCAN": {"lowest_site": {"film's_bonds_changed": {"broken": {"Si–C": 1}}, "neighbours_Å": "C 2.00, H 2.06, Si 2.23", "guest's_Bader_charge_e": -0.59, "cell's_moment_μB": 0, "highest_filled_level": {"over_the_film's_valence_edge_eV": 1.61, "share_on_the_guest": 0.76}, "lowest_empty_level": {"over_the_film's_valence_edge_eV": 5.26, "share_on_the_guest": 0.36}, "film's_strain_energy_eV": 4.06, "atoms_within_3.6_Å_of_the_guest_xyz": "C 0.63 -1.51 -1.14; H 0.60 1.71 0.98; Si -1.08 -1.32 1.43; H 0.61 -1.14 -2.17; H 1.67 -1.71 -0.85; H -0.72 1.54 -1.93; H -1.16 2.17 0.81; C -0.28 2.21 1.46; H 0.05 -2.43 -1.10; H -1.98 -0.86 -1.93; H -0.49 1.70 2.40; O -2.41 -0.51 1.98; H 0.84 1.31 -2.76; C 0.11 2.05 -2.44; O -0.18 -1.67 2.74; H 0.59 2.73 -1.73; O -1.61 -2.76 0.85; H 2.80 -1.11 1.46; H 1.81 0.28 2.97"}, "highest_top": {"distance_from_the_lowest_site_Å": 2.9, "film's_bonds_changed_since_then": {"made": {"Si–C": 1}}, "neighbours_Å": "H 2.06, C 2.14, O 2.24, Si 2.25", "guest's_Bader_charge_e": -0.32, "cell's_moment_μB": 0, "highest_filled_level": {"over_the_film's_valence_edge_eV": 1.91, "share_on_the_guest": 0.64}, "lowest_empty_level": {"over_the_film's_valence_edge_eV": 5.33, "share_on_the_guest": 0.38}, "film's_strain_energy_eV": 2.0, "atoms_within_3.6_Å_of_the_guest_xyz": "H 1.66 0.63 -1.04; C 2.13 0.05 -0.21; O -1.86 -0.80 0.95; Si 1.42 -1.06 1.39; H -0.55 -0.66 -2.36; O 0.29 -0.96 2.63; H 2.64 -0.78 -0.70; Si -1.26 -0.48 2.51; H 2.80 0.75 0.27; O 1.42 -2.58 0.78; H -1.83 1.84 1.94; Si -2.37 -2.26 0.32; H 0.68 0.29 -3.21; C -0.01 -0.54 -3.31; O -1.13 -3.27 0.26; H 1.37 3.09 0.81; H -0.53 3.05 -1.80; C -1.80 1.24 2.85"}, "hops": [{"top_eV": 2.26, "neighbours_at_the_top_Å": "H 2.06, C 2.14, O 2.24, Si 2.25", "next_site_eV": 1.27, "neighbours_there_Å": "H 1.52, C 2.01, O 2.35", "guest_moves_Å": 2.5, "film's_largest_move_Å": 3.6, "lesser_sites_passed": 1}, {"top_eV": 2.02, "top_is": "the highest point of a pull or a band, as no saddle converged", "neighbours_at_the_top_Å": "H 1.54, C 1.96, O 2.43", "next_site_eV": 0.96, "neighbours_there_Å": "H 1.51, H 1.81, C 2.01", "guest_moves_Å": 2.2, "film's_largest_move_Å": 2.9}, {"top_eV": 1.32, "neighbours_at_the_top_Å": "H 1.56, H 1.74", "next_site_eV": 0.63, "neighbours_there_Å": "H 1.51, H 1.88, C 2.01, O 2.43", "guest_moves_Å": 1.9, "film's_largest_move_Å": 1.4, "lesser_sites_passed": 3}, {"top_eV": 0.96, "neighbours_at_the_top_Å": "H 1.51, C 1.99, O 2.31", "next_site_eV": 0.54, "neighbours_there_Å": "H 1.51, C 2.00, O 2.23, O 2.58", "guest_moves_Å": 1.1, "film's_largest_move_Å": 2.1}, {"top_eV": 2.15, "neighbours_at_the_top_Å": "H 1.57, H 1.98", "next_site_eV": 0.53, "neighbours_there_Å": "H 1.50, C 2.01, O 2.25, O 2.56", "guest_moves_Å": 5.0, "film's_largest_move_Å": 2.5, "lesser_sites_passed": 2}, {"top_eV": 1.73, "neighbours_at_the_top_Å": "H 1.51, C 2.01, H 2.10, O 2.34", "next_site_eV": 1.3, "neighbours_there_Å": "H 1.52, C 2.02, O 2.37", "guest_moves_Å": 4.6, "film's_largest_move_Å": 5.9, "lesser_sites_passed": 5}], "film's_bonds_changed_at_the_end": {"broken": {"C–H": 1}, "made": {"Si–C": 1}}, "lasting_change_in_the_film_eV": 0.0}}, "cell 2": {"search": "10 paths that a learned potential proposed, 238 pulls (24 of them drawing together atoms of the film that had lost a bond) and 15 bands met 182 sites and 47 converged saddles, in 13,225 force calls, of which the last 4,213 gained little or nothing.", "barrier_eV": {"r²SCAN": 1.73, "r²SCAN+rVV10": 1.77, "PBEsol": 1.54, "HSE06": 1.67, "DD-PBE0": 1.52}, "r²SCAN": {"lowest_site": {"film's_bonds_changed": {"broken": {"Si–C": 1}}, "neighbours_Å": "H 1.92, C 2.01, Si 2.24, O 2.53", "guest's_Bader_charge_e": -0.57, "cell's_moment_μB": 0, "highest_filled_level": {"over_the_film's_valence_edge_eV": 1.8, "share_on_the_guest": 0.82}, "lowest_empty_level": {"over_the_film's_valence_edge_eV": 5.98, "share_on_the_guest": 0.27}, "film's_strain_energy_eV": 4.18, "atoms_within_3.6_Å_of_the_guest_xyz": "H -0.55 -0.70 1.70; C 0.41 1.08 -1.64; Si 0.72 1.69 1.27; H -0.02 0.51 -2.47; O -0.75 -2.18 -1.03; C -0.45 -1.83 1.77; H 1.49 1.17 -1.78; H -0.01 2.08 -1.63; Si -0.09 -2.90 0.31; O 1.52 1.07 2.57; O -0.54 2.59 1.84; H 0.29 -1.97 2.56; O 1.72 2.78 0.57; H -1.43 -2.12 2.16; H 2.52 -1.13 -2.01; H -2.44 1.55 -1.89; O 1.50 -3.14 0.07"}, "highest_top": {"distance_from_the_lowest_site_Å": 7.6, "film's_bonds_changed_since_then": {"made": {"Si–C": 1}}, "neighbours_Å": "H 1.71, H 1.74, H 2.08, H 2.19", "guest's_Bader_charge_e": -0.07, "cell's_moment_μB": 0, "highest_filled_level": {"over_the_film's_valence_edge_eV": 2.46, "share_on_the_guest": 0.83}, "film's_strain_energy_eV": 0.66, "atoms_within_3.6_Å_of_the_guest_xyz": "H 1.62 0.49 -0.25; H -0.79 -1.08 1.11; H -1.65 -1.07 -0.67; H 0.46 2.05 -0.62; C -1.64 -1.46 0.37; C 1.40 1.51 -0.85; H 2.05 -1.93 0.69; H -2.56 -1.13 0.84; H -2.36 1.69 0.93; H 2.19 2.11 -0.38; O 0.28 0.39 -3.14; H 1.03 -2.32 2.07; Si 1.53 1.30 -2.69; C 2.04 -2.41 1.67"}, "hops": [{"top_eV": 1.46, "neighbours_at_the_top_Å": "H 1.73, H 1.75, Si 2.60", "next_site_eV": 0.27, "neighbours_there_Å": "H 1.92, C 1.99, Si 2.22", "guest_moves_Å": 2.2, "film's_largest_move_Å": 3.2, "lesser_sites_passed": 1}, {"top_eV": 1.53, "neighbours_at_the_top_Å": "H 1.51, C 2.08, C 2.11, Si 2.29", "next_site_eV": 0.91, "neighbours_there_Å": "H 1.51, H 1.85, C 2.02, O 2.62, Si 2.77", "guest_moves_Å": 2.1, "film's_largest_move_Å": 2.7, "lesser_sites_passed": 4}, {"top_eV": 1.49, "neighbours_at_the_top_Å": "H 1.51, C 1.97", "next_site_eV": 0.68, "neighbours_there_Å": "H 1.53, H 1.93, C 2.02, O 2.38", "guest_moves_Å": 3.9, "film's_largest_move_Å": 3.1, "lesser_sites_passed": 1}, {"top_eV": 1.73, "neighbours_at_the_top_Å": "H 1.71, H 1.74, H 2.08, H 2.19", "next_site_eV": 0.76, "neighbours_there_Å": "H 1.52, H 1.88, C 2.02, O 2.40", "guest_moves_Å": 0.5, "film's_largest_move_Å": 2.7, "lesser_sites_passed": 1}, {"top_eV": 1.69, "neighbours_at_the_top_Å": "H 1.51, H 1.92, C 2.01, Si 2.76", "next_site_eV": 0.78, "neighbours_there_Å": "H 1.50, C 2.01, O 2.23", "guest_moves_Å": 2.5, "film's_largest_move_Å": 2.5, "lesser_sites_passed": 4}, {"top_eV": 1.2, "neighbours_at_the_top_Å": "H 1.51, C 1.99, O 2.53", "next_site_eV": 1.04, "neighbours_there_Å": "H 1.50, C 2.00, O 2.36", "guest_moves_Å": 1.2, "film's_largest_move_Å": 1.0, "lesser_sites_passed": 1}], "film's_bonds_changed_at_the_end": {"broken": {"C–H": 1}, "made": {"Si–C": 1}}, "lasting_change_in_the_film_eV": 0.0}}, "cell 3": {"search": "10 paths that a learned potential proposed, 487 pulls (39 of them drawing together atoms of the film that had lost a bond) and 32 bands met 315 sites and 48 converged saddles, in 25,727 force calls, of which the last 3,739 gained little or nothing.", "barrier_eV": {"r²SCAN": 1.52, "r²SCAN+rVV10": 1.55, "PBEsol": 1.19, "HSE06": 1.36, "DD-PBE0": 1.37}, "r²SCAN": {"lowest_site": {"film's_bonds_changed": {"broken": {"Si–C": 1}}, "neighbours_Å": "C 2.00, Si 2.21, O 2.45, O 2.49", "guest's_Bader_charge_e": -0.58, "cell's_moment_μB": 0, "highest_filled_level": {"over_the_film's_valence_edge_eV": 1.89, "share_on_the_guest": 0.85}, "lowest_empty_level": {"over_the_film's_valence_edge_eV": 5.96, "share_on_the_guest": 0.33}, "film's_strain_energy_eV": 4.07, "atoms_within_3.6_Å_of_the_guest_xyz": "C -0.51 -1.76 -0.80; Si 1.94 -0.45 -0.97; O -0.09 2.03 1.36; O -2.18 0.54 1.07; H -1.58 -1.68 -1.02; H -0.35 -2.53 -0.05; H 0.01 -2.05 -1.72; Si -1.72 2.11 1.25; O 2.59 -1.79 -0.31; H 2.45 0.21 2.05; O 3.09 0.73 -0.80; O 1.86 -0.71 -2.61; Si 0.83 1.88 2.75; Si -2.83 -0.63 2.02; H -3.31 0.49 -1.22"}, "highest_top": {"distance_from_the_lowest_site_Å": 7.1, "film's_bonds_changed_since_then": {"made": {"Si–C": 1}}, "neighbours_Å": "H 1.67, H 1.82, Si 2.53", "guest's_Bader_charge_e": -0.13, "cell's_moment_μB": 0, "highest_filled_level": {"over_the_film's_valence_edge_eV": 1.82, "share_on_the_guest": 0.82}, "film's_strain_energy_eV": 1.57, "atoms_within_3.6_Å_of_the_guest_xyz": "H 0.03 -0.46 1.60; H -0.60 1.49 -0.85; C -0.61 0.90 -1.84; C 0.94 -1.29 1.51; Si -0.82 -1.01 -2.17; H 0.60 -2.25 1.11; H 0.17 1.31 -2.46; H 1.91 2.10 -0.75; O -0.03 -2.38 -1.73; H -1.60 1.17 -2.21; H 0.30 2.72 1.40; H 0.86 -1.39 2.60; Si 2.77 -1.00 1.25; O 3.28 -0.64 -0.23; O -2.41 -1.27 -2.00"}, "hops": [{"top_eV": 1.51, "neighbours_at_the_top_Å": "H 1.75, H 1.95, H 2.22, Si 2.42", "next_site_eV": 0.63, "neighbours_there_Å": "H 1.51, H 1.87, C 2.03, O 2.44", "guest_moves_Å": 2.6, "film's_largest_move_Å": 2.3, "lesser_sites_passed": 2}, {"top_eV": 1.25, "neighbours_at_the_top_Å": "H 1.51, C 1.99", "next_site_eV": 0.92, "neighbours_there_Å": "H 1.52, C 2.02, H 2.05, H 2.06", "guest_moves_Å": 2.0, "film's_largest_move_Å": 1.2}, {"top_eV": 1.22, "neighbours_at_the_top_Å": "H 1.51, C 1.98", "next_site_eV": 0.84, "neighbours_there_Å": "H 1.51, H 2.00, C 2.03, O 2.34", "guest_moves_Å": 2.0, "film's_largest_move_Å": 2.0, "lesser_sites_passed": 1}, {"top_eV": 1.18, "top_is": "the highest point of a pull or a band, as no saddle converged", "neighbours_at_the_top_Å": "H 1.51, H 1.99, C 2.05, O 2.46", "next_site_eV": 0.75, "neighbours_there_Å": "H 1.52, H 1.88, C 2.01, O 2.38", "guest_moves_Å": 1.8, "film's_largest_move_Å": 2.8}, {"top_eV": 1.52, "neighbours_at_the_top_Å": "H 1.67, H 1.82, Si 2.53", "next_site_eV": 0.05, "neighbours_there_Å": "C 2.00, Si 2.22, O 2.34", "guest_moves_Å": 2.3, "film's_largest_move_Å": 1.8, "lesser_sites_passed": 2}, {"top_eV": 0.68, "neighbours_at_the_top_Å": "C 1.98, Si 2.20", "next_site_eV": 0.64, "neighbours_there_Å": "C 1.99, Si 2.20, O 2.55", "guest_moves_Å": 2.1, "film's_largest_move_Å": 1.2, "lesser_sites_passed": 1}], "film's_bonds_changed_at_the_end": {"broken": {"Si–C": 1}, "made": {"Si–C": 1}}, "lasting_change_in_the_film_eV": 0.0}}, "cell 4": {"search": "8 paths that a learned potential proposed, 456 pulls (41 of them drawing together atoms of the film that had lost a bond) and 18 bands met 276 sites and 50 converged saddles, in 23,069 force calls, of which the last 4,170 gained little or nothing.", "barrier_eV": {"r²SCAN": 1.62, "r²SCAN+rVV10": 1.55, "PBEsol": 1.35, "HSE06": 1.84, "DD-PBE0": 1.84}, "r²SCAN": {"lowest_site": {"film's_bonds_changed": {"broken": {"Si–C": 1}}, "neighbours_Å": "C 1.99, Si 2.21, O 2.31", "guest's_Bader_charge_e": -0.55, "cell's_moment_μB": 0, "highest_filled_level": {"over_the_film's_valence_edge_eV": 2.0, "share_on_the_guest": 0.84}, "lowest_empty_level": {"over_the_film's_valence_edge_eV": 5.92, "share_on_the_guest": 0.36}, "film's_strain_energy_eV": 4.1, "atoms_within_3.6_Å_of_the_guest_xyz": "C -1.69 0.35 0.99; Si 1.13 -0.28 1.88; O 1.75 -0.39 -1.46; H -2.41 0.71 0.24; H -2.08 -0.56 1.44; H -1.61 1.12 1.76; H -1.34 -0.91 -2.13; Si 1.05 -1.43 -2.55; O 2.31 -1.38 1.59; C -0.64 -0.83 -2.97; O 1.92 1.10 2.31; O 0.28 -0.77 3.19; H -0.58 0.22 -3.27; Si 2.94 0.76 -1.49; O 3.15 1.38 -0.01; O 1.05 -2.89 -1.86"}, "highest_top": {"distance_from_the_lowest_site_Å": 2.6, "film's_bonds_changed_since_then": "none", "neighbours_Å": "C 2.12, C 2.17, Si 2.25, Si 2.27", "guest's_Bader_charge_e": -0.8, "cell's_moment_μB": 0, "highest_filled_level": {"over_the_film's_valence_edge_eV": 1.48, "share_on_the_guest": 0.73}, "film's_strain_energy_eV": 6.05, "atoms_within_3.6_Å_of_the_guest_xyz": "C -1.95 0.80 -0.26; C 2.00 -0.80 -0.15; Si -0.78 1.01 1.86; Si 0.86 -1.02 1.84; H 1.92 -0.91 -1.24; H -1.82 1.43 -1.14; O 0.31 0.98 -2.42; H -2.58 -0.07 -0.49; H 2.80 -0.09 0.07; O 0.13 0.08 2.87; H -2.52 1.41 0.44; H 2.34 -1.79 0.19; O -0.69 -1.37 -2.53; O 0.80 2.89 -0.64; O 0.23 -2.52 1.82; O -0.31 2.57 1.78; O 0.05 -3.18 -0.74; H 2.54 1.38 1.71; Si 1.07 2.40 -2.16; Si 0.99 3.16 0.95; Si -0.55 -0.01 -3.41; O -2.21 0.87 2.67"}, "hops": [{"top_eV": 1.62, "neighbours_at_the_top_Å": "C 2.12, C 2.17, Si 2.25, Si 2.27", "next_site_eV": 0.21, "neighbours_there_Å": "C 1.99, Si 2.22, O 2.32", "guest_moves_Å": 4.3, "film's_largest_move_Å": 2.2}, {"top_eV": 1.41, "neighbours_at_the_top_Å": "H 1.65, O 2.13, Si 2.49", "next_site_eV": 0.55, "neighbours_there_Å": "H 1.52, C 2.02, O 2.22, O 2.32", "guest_moves_Å": 0.4, "film's_largest_move_Å": 2.3}, {"top_eV": 1.37, "top_is": "the highest point of a pull or a band, as no saddle converged", "neighbours_at_the_top_Å": "H 1.51, C 2.03, H 2.23", "next_site_eV": 0.87, "neighbours_there_Å": "H 1.51, H 1.91, C 2.02, H 2.23", "guest_moves_Å": 3.2, "film's_largest_move_Å": 3.4, "lesser_sites_passed": 1}, {"top_eV": 1.59, "neighbours_at_the_top_Å": "H 1.75, H 1.81, H 2.18", "next_site_eV": 0.55, "neighbours_there_Å": "C 1.99, H 2.18, Si 2.23", "guest_moves_Å": 2.2, "film's_largest_move_Å": 2.6, "lesser_sites_passed": 4}, {"top_eV": 1.49, "neighbours_at_the_top_Å": "H 1.57, C 2.05, C 2.13, Si 2.35", "next_site_eV": 0.61, "neighbours_there_Å": "H 1.52, H 1.88, C 2.03, O 2.34", "guest_moves_Å": 4.4, "film's_largest_move_Å": 3.7, "lesser_sites_passed": 4}, {"top_eV": 1.2, "top_is": "the highest point of a pull or a band, as no saddle converged", "neighbours_at_the_top_Å": "H 1.51, H 2.02, C 2.04, O 2.38", "next_site_eV": 0.61, "neighbours_there_Å": "H 1.52, H 1.89, C 2.03, O 2.34", "guest_moves_Å": 0.0, "film's_largest_move_Å": 1.8, "lesser_sites_passed": 1}], "film's_bonds_changed_at_the_end": {"broken": {"C–H": 1}, "made": {"Si–C": 1}}, "lasting_change_in_the_film_eV": 0.0}}}, "run_times": ["further relaxations at one charge, in r²SCAN at the searches' cutoff, in our DFT code, 4 runs (145 atoms): 108 to 133 s each on one H100.", "a stretch of the search for hops, in r²SCAN at the searches' cutoff, in our DFT code, 8 runs (145 atoms): 400 to 2,537 s each on one H100.", "searches for saddles and their ends with a learned potential, and not DFT, 8 runs (145 atoms): 872 to 1,136 s each on one shared H100.", "saddles from proposed paths, in r²SCAN at the searches' cutoff, in our DFT code, 4 runs (145 atoms): 242 to 362 s each on one H100.", "single points in r²SCAN, with the search for lower states, in our DFT code, 12 runs (144 to 145 atoms): 296 to 707 s each on 8 vCPUs (AMD EPYC 9755).", "single points in r²SCAN, then r²SCAN+rVV10, then PBEsol, with the search for lower states, in our DFT code, 12 runs (145 atoms): 168 to 272 s each on 8 vCPUs (AMD EPYC 9755).", "single points in HSE06, then DD-PBE0, with the search for lower states, in our DFT code, 12 runs (145 atoms): 32 to 62 s each on one H100.", "relaxations of the film with the guest taken out, in r²SCAN at the searches' cutoff, in our DFT code, 4 runs (144 atoms): 295 to 490 s each on 4 vCPUs (AMD EPYC 9755).", "bands that could complete a lower chain, in r²SCAN at the searches' cutoff, in our DFT code (145 atoms): 95 s on one H100."]}